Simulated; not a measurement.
{"formula": "TaN", "space_group": "Fm-3m", "property": "core-level shift in X-ray photoemission", "of": {"line": "Ta 4f", "reference": "tantalum, in space group 229"}, "method": {"name": "r²SCAN without spin–orbit coupling, with a core electron lifted to the Fermi level on one atom in a supercell of 32 atoms, and the valence electrons relaxed (ΔSCF). Our own script subtracts the reference crystal's result", "program": "VASP 6.6.1", "known_error": "In our tests on 43 lines of metals it missed the measured shifts by 0.3 eV on average, and Pd's and Pt's in intermetallics were about 0.6 too high."}, "notes": ["A positive shift is a higher binding energy than the reference's. The initial-state part is from the level's depth in the ground state, and the screening part is positive where the hole is screened less well than in the reference. Satellites, vibrations and surfaces are left out.", "The level's depth is from the crystal's own cell, and the screening part from two runs of the supercell with the same settings, with the hole and without. There the hole's atom is a species of its own, and the others may have softer PAW files.", "The reference was calculated at its measured structure."], "structure": {"cell": {"a": 4.396}, "sites": [["Ta", "4a", 0, 0, 0], ["N", "4b", 0.5, 0.5, 0.5]], "relaxed_in": "r²SCAN", "starting_structure": "a calculated one from the Materials Project"}, "values": {"binding_energy_from_the_fermi_level_eV": 23.94, "binding_energy_shift_eV": 2.34, "initial_state_part_eV": 2.55, "screening_part_eV": -0.21, "counted_from": "the Fermi level", "reference_counted_from": "the Fermi level"}, "ground_state": {"method": "r²SCAN", "program": "our DFT code", "energy_above_hull_meV_per_atom": 397, "magnetic_order": "none"}, "notes_on_the_results": {"notes": ["The remaining notes are on the crystal's structure and ground state.", "The crystal lies 397 meV per atom above another structure of this formula, a measured one (COD 2106407) in space group P-62m."]}, "run_times": {"this_property": ["VASP, r²SCAN ground state with its core levels, 2 runs: 17 s (2 atoms, 21×21×21 k-mesh) and 19 s (1 atom, 23×23×23 k-mesh) on 16 vCPUs (AMD EPYC).", "VASP, r²SCAN ΔSCF core-level binding energy from a ground state and a core-hole run, 2 runs (4×4×4 k-mesh): 86 s (32 atoms) and 5.0 min (27 atoms) on 16 vCPUs.", "Together these used 1.9 vCPU-hours.", "Its runs, timed or not, include those on its reference."]}}